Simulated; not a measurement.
{"formula": "ScZrAg6", "space_group": "Pmm2", "property": "optical response and colour of a metal", "method": {"name": "r²SCAN", "program": "dft", "known_error": "In our tests on 21 metals, its reflectance near 633 nm missed the measured one by 4 percentage points in the median, but by 19 to 28 in copper, TiN and AuAl₂, and in an earlier test by 38 in VN."}, "notes": ["The spectrum is that of independent particles, without local fields or spin–orbit coupling. The free electrons' damping isn't calculated, but taken as 0.1 eV. The transitions between bands are smeared by 0.1 eV, and their lifetimes, which would smooth peaks and dips, are left out.", "A reflectance is a flat surface's at normal incidence, and the colour is that of its mirror reflection in daylight. They and ε are means over polarisations. The film is free-standing and has that mean ε, and the sunlight is AM1.5G. The sphere is far smaller than the wavelength, and a value for a range is a mean over photon energy.", "r²SCAN puts the filled d bands of Ag too high, so any transitions from them begin too low, in a true metal by some tenths of an eV.", "The lowest plasmon is taken as the first energy at which ε₁ rises through zero with an ε₂ under 2, or under 5 if that zero is sharp. The strongest peak of energy loss can lie far higher. Over 8 eV ε₁ often grazes zero, so the plasmon can be many eV wide, and another zero could have counted. Its energy hasn't been tested against measurement."], "values": {"unscreened_plasma_energy_of_free_electrons_eV": 3.72, "least_unscreened_plasma_energy_over_polarisations_eV": 3.22, "polarisation_of_plasmon_and_onset": "along b", "lowest_plasmon_eV": 9.98, "interband_onset_eV": null, "reflectance_percent": {"450 nm": 43, "550 nm": 52, "633 nm": 57, "650 nm": 57}, "permittivity_at_633_nm": {"ε1": -2.7, "ε2": 17}, "interband_ε2": {"0.5 eV": 77, "0.75 eV": 41, "1 eV": 28, "1.25 eV": 20, "1.5 eV": 17, "2 eV": 16, "3 eV": 8.4, "5 eV": 6.8}, "plasmonic_quality_−ε1/ε2_at_633_nm": 0.16, "colour_CIELAB": {"L*": 77, "a*": 2, "b*": 9, "C*": 9}, "sunlight_absorbed_by_an_opaque_piece_percent": 42, "daylight_through_a_10_nm_film_percent": 33, "width_of_hyperbolic_range_eV": 0.0, "absorption_of_a_small_sphere_in_water_um2_per_um3": {"400 to 700 nm": 23, "700 to 1350 nm": 5.9}, "mean_interband_ε2_from_800_to_2500_nm": 32}, "structure": {"cell": {"a": 4.855, "b": 5.987, "c": 5.007}, "sites": [["Sc", "1a", 0, 0, 0], ["Zr", "1d", 0.5, 0.5, 0.3097], ["Ag", "1b", 0, 0.5, 0.9836], ["Ag", "1c", 0.5, 0, 0.3241], ["Ag", "2g", 0, 0.2531, 0.4912], ["Ag", "2h", 0.5, 0.246, 0.8162]], "relaxed_in": "r²SCAN", "starting_structure": "a calculated one from the Open Quantum Materials Database"}, "ground_state": {"method": "r²SCAN", "program": "dft", "energy_above_hull_meV_per_atom": 29, "magnetic_order": "none"}, "notes_on_the_results": {"notes": ["The free electrons' plasma energy is 3.72 eV (3.2 along a, 4.5 along b and 3.3 along c). The plasmon is given for light polarised along b, where the crystal conducts best. That polarisation's ε₁ first rises through zero at 3.05 eV, but with an ε₂ of 5.8 that is too damped to count as a plasmon. The lowest zero that is sharp, or has little loss, is the plasmon at 9.98 eV.", "Up to 8 eV, the mean ε₂ of the transitions between bands has a local peak of 15 at 4.2 eV. For light polarised along b, the ε₂ of the transitions between bands is already over 1 at 0.3 eV, the lowest energy that is looked at, so no onset is given. A clear window, in which it stays under 1 just above the plasmon, is looked for only where the plasmon lies under 5 eV.", "At 633 nm, depending on the polarisation, it reflects 53% along a, 61% along b and 56% along c, a contrast of 7 points by the unrounded values.", "Between 0.5 and 5 eV, a small sphere of it in water absorbs with its most prominent peak at 2.99 eV, where its cross-section for each volume is 33 μm² per μm³ and ε is −0.60 + 6.0i for the polarisation that absorbs most. By 5 eV that cross-section has risen further, to 82. The sphere's plasmon needs ε₁ near −3.5 and a small ε₂.", "From 1.10 eV to 1.94 eV, ε₁ is negative for one polarisation and positive for another, and that is the widest of several such stretches. But to count as hyperbolic it has to be larger in size than ε₂ in both, and no such range is 0.05 eV wide. Within that stretch it comes nearest at 1.52 eV, where ε is 0.28 + 17i along a, −17 + 12i along b and 4.4 + 22i along c."]}, "run_times": {"this_property": ["r²SCAN single point with independent-particle optics (8 atoms, 420 k-points, 210-point k-mesh for the optics, 123 bands, k·p interpolation between the k-points): 87 s on 4 vCPUs (AMD EPYC)."]}}